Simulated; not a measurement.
{"formula": "Mn2VAl", "space_group": "Fm-3m", "property": "magnetic moments under pressure", "method": {"name": "r²SCAN, from cells of slightly less and more volume with the shape and atoms relaxed, at 0 K", "program": "dft", "known_error": "In our tests of r²SCAN on three strongly magnetic metals, the net moment's fall with pressure was within 12% of the measured one in two of them, but three times too small in YFe₂, and in 29 crystals whose d ln m/d ln V was 1 or more, another meta-GGA found no magnetic order in half, and typically differed by a factor of two in the rest."}, "notes": ["r²SCAN can give V, Cr or Mn moments that are too large, or that the real metal lacks, and may then make it far too soft. In one test, on ten metals in which a third or more of the atoms were of those elements and had at least 1 μB, three bulk moduli were 24 to 43% below the measured ones, and the rest within 18%.", "The remaining notes are on the crystal's structure and ground state.", "r²SCAN can give a metal moments that are too large, or that the real one lacks, and can choose the wrong order.", "r²SCAN's large moments on Mn made several metals' volumes over 5% too large in our tests."], "values": {"log_moment_slope_with_log_volume": 1.0, "hydrostatic_bulk_modulus_GPa": 106}, "structure": {"cell": {"a": 6.055}, "sites": [["Mn", "8c", 0.25, 0.25, 0.25], ["V", "4a", 0, 0, 0], ["Al", "4b", 0.5, 0.5, 0.5]], "relaxed_in": "r²SCAN", "starting_structure": "a calculated one from the Materials Project"}, "ground_state": {"method": "r²SCAN", "program": "dft", "energy_above_hull_meV_per_atom": 0, "magnetic_order": "ferrimagnetic"}, "notes_on_the_results": {"notes": ["With 2% less and more volume (steps of 0.02 in ln V), and the shape and atoms relaxed, in the same magnetic order, the pressure changes by +2.21 and −2.04 GPa, which is a bulk modulus of 106 GPa.", "The integral of the spin density's size, which is 2.35 μB per atom, changes by −2.05% when squeezed and by +1.94% when stretched, so d ln m/d ln V is 1.00. The net moment changes by −0.043 and +0.041 μB per formula unit."]}, "run_times": {"this_property": ["r²SCAN relaxation in a fixed cell, 3 runs (4 atoms, 16×16×16 k-mesh, spin-polarised, 1 step): 6 to 7 s each on 16 vCPUs (AMD EPYC), summing to 19 s."]}}